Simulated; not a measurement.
{"formula": "Co2NiPtAl4", "space_group": "R-3m", "property": "relaxed structure and formation energy", "method": {"name": "r²SCAN", "program": "dft", "known_error": "On magnetic metals in our tests, it missed measured formation enthalpies by 0.08 eV per atom and volumes by 2% on average. Its competing phases and elements may have used any of our builds. Put on one zero, their energies agreed within 0.13 meV per atom in nine of ten, but about one magnetic run in fifty ended in another state."}, "notes": ["A learned potential took the relaxation's first steps, and DFT finished it. No distortion of lower symmetry was looked for, except any that an order of spins or orbitals brings, so the crystal may be unstable against one.", "The values with spin–orbit coupling rest on a further run, with no atom moved and the spins started along c. All the others leave it out.", "The hull is built from a list of measured and predicted phases of these elements, in the same method. Most of those were relaxed by a learned potential and then loosely by DFT, which in a few left the potential's cell as it was.", "In our tests the cohesive energies of 22 transition metals missed by 0.4 eV per atom on average, and a compound carries its elements' errors in proportion.", "The states at the Fermi level are averaged over about 0.1 eV.", "A label such as Al1 counts that element's sites, in the structure's order.", "Our list of phases has no other structure of this formula, so none was compared.", "r²SCAN puts the magnetic metals Cr, Fe and Co too low in energy beside many of their compounds, so one that has been made can seem unstable, most of all where that element is among its competing phases. In our tests, the formation energies of CoSb, Co₂P, Zr₂Co, HfCo₂, FeGe, FeSi and Cr₃Si lay about 0.1 to 0.2 eV per atom above measured ones, but those of Pt's alloys with Cr or Fe (CrPt₃, FePt, FePt₃ and Fe₃Pt) lay about as far below.", "r²SCAN can give a metal moments that are too large, or that the real one lacks, and can choose the wrong order."], "structure": {"cell": {"a": 4.124, "c": 20.251}, "sites": [["Co", "6c", 0, 0, 0.2508], ["Ni", "3a", 0, 0, 0], ["Pt", "3b", 0, 0, 0.5], ["Al", "6c", 0, 0, 0.1212], ["Al", "6c", 0, 0, 0.3721]], "relaxed_in": "r²SCAN", "before_relaxation": {"source": "a calculated one from the Alexandria database", "space_group": "R-3m", "cell": {"a": 4.139, "c": 20.363}, "sites": [["Co", "6c", 0, 0, 0.2494], ["Ni", "3a", 0, 0, 0], ["Pt", "3b", 0, 0, 0.5], ["Al", "6c", 0, 0, 0.1205], ["Al", "6c", 0, 0, 0.3713]]}}, "values": {"formation_energy_eV_per_atom": -0.711, "energy_above_hull_meV_per_atom": 7, "cohesive_energy_eV_per_atom": 4.98, "band_gap_eV": 0.0, "states_at_fermi_level_per_eV_per_atom": 0.21, "unenhanced_sommerfeld_coefficient_mJ_per_K2_per_mol_of_atoms": 0.49, "density_g_per_cm3": 8.01, "volume_Å3_per_atom": 12.43, "magnetic_order": "ferromagnetic", "kind_of_order_is_decided_in_this_method": true, "net_moment_μB_per_formula_unit": 2.43, "formation_energy_with_spin_orbit_eV_per_atom": -0.706, "band_gap_with_spin_orbit_eV": 0.0, "states_at_fermi_level_with_spin_orbit_per_eV_per_atom": 0.21, "dimensions_of_bonding": 3, "is_polar": false, "nearest_neighbours_Å": {"Co–Al": 2.46, "Ni–Al": 2.46, "Pt–Al": 2.55}, "neighbours": {"Co": "8 Al at 2.46 to 2.62 Å, 3 Ni at 2.91 Å and 3 Pt at 2.93 Å", "Ni": "8 Al (2 at 2.46 and 6 at 2.51 Å) and 6 Co at 2.91 Å", "Pt": "8 Al (6 at 2.55 and 2 at 2.59 Å) and 6 Co at 2.93 Å", "Al1": "1 Ni at 2.46 Å, 4 Co (3 at 2.51 and 1 at 2.62 Å), 3 Pt at 2.55 Å and 3 Al at 2.91 Å", "Al2": "4 Co (1 at 2.46 and 3 at 2.54 Å), 3 Ni at 2.51 Å, 1 Pt at 2.59 Å and 6 Al (3 at 2.85 and 3 at 2.91 Å)"}, "lowest_mixture_of_other_formulas": [{"formula": "CoNiAl2", "space_group": "Fm-3m", "share_of_atoms": 0.5, "formation_energy_eV_per_atom": -0.613, "structure_is_by_analogy": true}, {"formula": "CoAl", "space_group": "Pm-3m", "share_of_atoms": 0.25, "formation_energy_eV_per_atom": -0.537, "structure_is_from": "the Materials Project"}, {"formula": "PtAl", "space_group": "P2_13", "share_of_atoms": 0.25, "formation_energy_eV_per_atom": -1.11, "structure_is_from": "the Materials Project"}], "energy_above_that_mixture_meV_per_atom": 7}, "notes_on_the_results": {"notes": ["The formation energy is relative to ferromagnetic fcc Co (lower in r²SCAN than its usual form), ferromagnetic fcc Ni, fcc Pt and fcc Al."]}, "run_times": {"relaxation_and_ground_state": ["The learned potential PET-OMat, first guess at the structure, which DFT may not use (8 atoms): 9 s on 4 vCPUs (Intel Xeon).", "r²SCAN single point, 7 runs (8 atoms): from 6 s (500 k-points, light settings) to 18 s (864 k-points, spin-polarised) on 4 vCPUs (AMD EPYC), summing to 90 s.", "r²SCAN single point, 8 runs (spin-polarised): from 8 s (16 atoms, 256 k-points, light settings) to 24 s (16 atoms, 432 k-points) on 16 vCPUs (AMD EPYC), summing to 2.1 min.", "r²SCAN relaxation, 3 runs (spin-polarised): from 10 s (8 atoms, 500 k-points, 5 steps) to 30 s (16 atoms, 432 k-points, 4 steps) on 16 vCPUs (AMD EPYC), summing to 56 s.", "r²SCAN single point with band energies (8 atoms, 864 k-points, bands at 213 k-points, spin-polarised): 11 s on 16 vCPUs (AMD EPYC).", "r²SCAN single point with density of states (8 atoms, 196 k-points, 1,568-point k-mesh for the density of states, spin-polarised): 11 s on 16 vCPUs (AMD EPYC).", "r²SCAN+SOC single point with density of states (8 atoms, 196 k-points, 1,568-point k-mesh for the density of states): 22 s on 16 vCPUs (AMD EPYC).", "Together these used 66 vCPU-minutes."]}}